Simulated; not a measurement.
{"fragment": "SiClF3", "formula": "SiClF3", "face": "NiSi₂(111)", "about": "Part of a network of reactions for the thermal atomic layer deposition of NiSi2 on itself. The slab was cut from the crystal at rev-vdW-DF2's lattice (a = 5.437 Å), and is 10.9 Å thick, with its lowest 50% of atoms held and Si outermost. In rev-vdW-DF2 it had the lowest surface energy of 18 endings of 9 low-index faces that aren't polar, each in its smallest cell, at chemical potentials midway between those of the film's equilibria with its two neighbouring solids. In rev-vdW-DF2's tests of this slab with Cl, CO and an adatom, a finer k-mesh than the energies' moved an energy of adsorption by up to 0.02 eV (2.5%), a wider cell (where the site was the same) by 0.009 eV (1.1%), and more held layers by 0.01 eV (1.2%), where the percentages are of those energies' mean size.", "method": "Plane-wave PAW DFT. rev-vdW-DF2 made the structures and vibrations, from starts that learned potentials proposed, and r²SCAN+rVV10, optB88-vdW and RPBE are single points on those structures. optB88-vdW is close kin to rev-vdW-DF2, so their agreement shows little, and RPBE has no dispersion, so it binds large fragments too weakly. A star marks what is adsorbed. Each fragment is alone in its cell on a clean face, where a film that grows is crowded and rough. Energies are electronic, with no zero-point energy unless they say so. The slab is Ni36Si72, with its lowest 54 atoms held, in a cell of 1.15 nm² by 30 Å, with a dipole correction. Its k-mesh is 2×2 shifted for structures and 3×3 shifted for energies, which are extrapolated from a Gaussian smearing of 0.2 eV. Each energy had a search for lower electronic states. rev-vdW-DF2's also tested for a magnet, and the other methods have spin only where it found one. Free molecules and solids were relaxed in rev-vdW-DF2 too, in cells and meshes of their own, and each method has one cutoff for them and the slab. Atoms count as bonded within 1.22 times the sum of their covalent radii plus 0.1 Å, and hollows of different stacking aren't told apart. Wavenumbers are with the slab held still, so by the reduced mass the stretch of a bond to one of its atoms is too low, by up to about half where that atom is much the lighter.", "search": "The learned potential PET-MAD relaxed 112 starts, which were made by bringing the free molecule down onto the face, so a form that lies behind a barrier isn't among them. It then tried 96 changes to the lowest. Another learned potential relaxed 144 more starts. DFT relaxed 5 of the proposed structures.", "known_errors": ["Against 9 binding energies of H, O and small molecules on Ru, Rh and Ir, derived from measurements, the mean absolute error was 0.33 eV (29% of the mean size) in rev-vdW-DF2, 0.49 (43%) in r²SCAN+rVV10, 0.33 (29%) in optB88-vdW and 0.29 (25%) in RPBE. In rev-vdW-DF2, all of them were too strong. RPBE's error is mostly that of NH₃ and two alkanes, which it binds too weakly or not at all. In rev-vdW-DF2, 7 differences between them of over 0.2 eV (0.61 on average) were 25% off, and 100% had the right sign. So rev-vdW-DF2 missed our pass mark (0.2 eV and 25%, with differences under 50% off and 85% right in sign). Trends between faces are barely tested. No measured case had a halogen, a precursor or a large ligand, or was on Mo or a compound.", "A random 75 early fragments were searched again, about three times as hard and from another seed. In rev-vdW-DF2 that found a state over 0.1 eV lower (3% of a mean formation energy) in 6 of them, by at most 0.8 eV. The larger ones among them had had about 50 to 65 starts on PET-MAD, where later ones have 112."], "adsorption_energy_eV": {"reaction": "SiClF3(g) → SiClF3*", "rev-vdW-DF2": -0.26, "r²SCAN+rVV10": -0.29, "optB88-vdW": -0.34, "RPBE": 0.13, "range": "0.47 eV, 184% of their mean size (0.08 eV without RPBE)", "signs": "differ, but only by RPBE's"}, "formation_energy_eV": {"reaction": "3 HF(g) + SiH4(g) + HCl(g) → SiClF3* + 4 H2(g)", "rev-vdW-DF2": -4.9, "r²SCAN+rVV10": -5.27, "optB88-vdW": -5.16, "RPBE": -4.03, "range": "1.24 eV, 26% of their mean size (0.37 eV without RPBE)", "signs": "agree"}, "desorption": {"about": "Whole, by detailed balance with an ideal gas, assuming that every collision sticks with no barrier, on 15 sites a nm². It may react sooner. The adsorbate's atoms vibrate harmonically on a rigid slab, with imaginary modes and those under 50 cm⁻¹ raised to that, which understates the entropy of what is loosely bound.", "°C": [200, 300, 400], "rev-vdW-DF2_zero_point_change_on_adsorbing_eV": 0.02, "free_energy_of_adsorption_at_10_Pa_eV": {"rev-vdW-DF2": [0.9, 1.13, 1.35], "r²SCAN+rVV10": [0.87, 1.09, 1.32], "optB88-vdW": [0.82, 1.04, 1.27]}, "log10_rate_constant_per_s": {"rev-vdW-DF2": [13.5, 13.7, 13.9], "r²SCAN+rVV10": [13.1, 13.4, 13.6], "optB88-vdW": [12.6, 13.0, 13.3], "range": [0.9, 0.7, 0.6]}, "unbound_at_this_structure_or_too_weakly_bound_for_a_rate_in": ["RPBE"]}, "in_rev-vdW-DF2": {"bonded": "no bond to the slab", "bonds_to_the_slab_Å": "none, and the nearest contact is 3.65 Å", "own_bonds_Å": {"F1–Si2": 1.58, "Si2–F3": 1.58, "Si2–F4": 1.58, "Si2–Cl5": 2.01}, "bader_charge_e": -0.05, "bader_charges_e": {"F1": -0.83, "Si2": 3.22, "F3": -0.85, "F4": -0.85, "Cl5": -0.74}, "work_function_eV": {"clean": 4.74, "with_it": 4.75}, "largest_move_of_a_slab_atom_Å": 0.01, "wavenumbers_cm-1": "11 15 21 34 38 39 208 208 319 326 328 558 831 955 962", "poses_and_their_eV_above_it_on_the_structures_mesh": [["no bond to the slab", 0.0], ["no bond to the slab", 0.02], ["no bond to the slab", 0.05]], "structure_Å": "F1 0.00 0.00 5.27; Si2 -0.20 0.12 3.71; F3 1.05 0.89 3.11; F4 -0.24 -1.33 3.10; Cl5 -1.90 1.11 3.30"}, "run_times": ["a search for a fragment's poses with the learned potential PET-MAD (113 atoms): 975 s on 16 vCPUs (Intel Xeon).", "relaxations with a learned potential, and not DFT (113 atoms): 15 s on one shared H100.", "rev-vdW-DF2 relaxation of a slab, 6 runs (108 to 113 atoms): 33 to 1,310 s each on 16 vCPUs (AMD EPYC, Intel Xeon).", "rev-vdW-DF2 single point on a slab, with a search for lower electronic states, 3 runs (108 to 113 atoms): 26 to 488 s each on 16 vCPUs (AMD EPYC).", "r²SCAN+rVV10 single point on a slab, with a search for lower electronic states, 2 runs (108 to 113 atoms): 154 to 974 s each on 16 vCPUs (AMD EPYC, Intel Xeon).", "optB88-vdW single point on a slab, with a search for lower electronic states, 2 runs (108 to 113 atoms): 47 to 132 s each on 16 vCPUs (AMD EPYC, Intel Xeon).", "RPBE single point on a slab, with a search for lower electronic states, 2 runs (108 to 113 atoms): 34 to 52 s each on 16 vCPUs (AMD EPYC).", "rev-vdW-DF2 force constants of an adsorbate by finite differences in the DFT code (113 atoms): 475 s on 16 vCPUs (AMD EPYC)."]}